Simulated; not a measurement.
{"formula": "Sr2RhIrO8", "space_group": "P-1", "property": "a calculation that gave no result", "of": {"calculation": "the phonons' Boltzmann equation", "settings": {"functional": "r2SCAN", "temperature": 300, "grain": 100}}, "method": {"name": "the phonons' Boltzmann equation, for the crystal as relaxed in r²SCAN", "program": "dft"}, "notes": ["The remaining notes are on the crystal's structure and ground state.", "The ground state's two gaps alone don't show whether spin–orbit coupling has inverted the bands.", "The magnetic orders were compared without spin–orbit coupling, which is strong on Rh, and can change which is lowest.", "r²SCAN can choose the wrong magnetic order, or give one to a crystal that really has none."], "caution": "The crystal's structure or ground state is in some doubt; see the notes after the results.", "structure": {"cell": {"a": 5.22, "b": 6.097, "c": 6.138, "alpha": 76.14, "beta": 69.93, "gamma": 74.52}, "sites": [["Sr", "2i", 0.3813, 0.8225, 0.3391], ["Rh", "1a", 0, 0, 0], ["Ir", "1c", 0, 0.5, 0], ["O", "2i", 0.1938, 0.0307, 0.6788], ["O", "2i", 0.2121, 0.6789, 0.0684], ["O", "2i", 0.2127, 0.5301, 0.6992], ["O", "2i", 0.2273, 0.1881, 0.0557]], "relaxed_in": "r²SCAN", "starting_structure": "a calculated one from the Alexandria database"}, "ground_state": {"method": "r²SCAN", "program": "dft", "energy_above_hull_meV_per_atom": 93, "magnetic_order": "antiferromagnetic"}, "notes_on_the_results": {"notes": ["The conductivity isn't settled, since in 9 of the 35 pairs of displaced supercells the electrons settled with other magnetic moments than the crystal's at rest.", "The remaining notes are on the crystal's structure and ground state.", "Without a U, the gap in r²SCAN of a compound with moments on an open d shell can be several times too narrow."]}, "run_times": {"this_calculation": ["Drawing of randomly displaced supercells: 1 s on 4 vCPUs (AMD EPYC).", "r²SCAN single point, 74 runs (spin-polarised): from 1.9 min (72 atoms, 18 k-points) to 19 min (120 atoms, 40 k-points) on 16 vCPUs, summing to 8.9 h.", "Together these used 142 vCPU-hours."]}}